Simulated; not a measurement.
{"formula": "In6SnBi", "space_group": "P4/mmm", "property": "electric field gradients and quadrupole couplings", "method": {"name": "r²SCAN", "program": "dft", "known_error": "In our tests on 74 crystals, 83 quadrupole couplings of various elements lay typically 10% from the measured ones, and within 25% four times in five, though small ones can be far off."}, "notes": ["Spin–orbit coupling is left out, which can move the gradients at and beside In, Sn and Bi. In our tests it moved some heavy elements' by next to nothing, and Bi's in Bi₂Se₃ by over half.", "The remaining notes are on the crystal's structure and ground state.", "r²SCAN puts grey tin, the reference for Sn, about 0.1 eV per atom too far below white tin, the metal (against the real difference in Mehl et al., arXiv:2010.07168). So a metal's formation energy can be about 0.1 eV too high for each Sn atom, as our fit to measured intermetallics also finds, with a wide scatter. That changes its energy above the hull only where elemental Sn is a competing phase."], "caution": "Some of these results are doubtful; see the notes after them.", "structure": {"cell": {"a": 4.971, "c": 8.866}, "sites": [["In", "1a", 0, 0, 0], ["In", "1b", 0, 0, 0.5], ["In", "4i", 0, 0.5, 0.2439], ["Sn", "1c", 0.5, 0.5, 0], ["Bi", "1d", 0.5, 0.5, 0.5]], "relaxed_in": "r²SCAN", "starting_structure": "a calculated one from the Alexandria database"}, "values": {"sites": null}, "ground_state": {"method": "r²SCAN", "program": "dft", "energy_above_hull_meV_per_atom": 74, "magnetic_order": "none"}, "notes_on_the_results": {"notes": ["The gradients are for atoms at rest. Vzz is the tensor's principal value of largest size, in 10²¹ V/m², and η its asymmetry. C_Q is the size of eQVzz/h, for ²⁰⁹Bi, which has spin 9/2 and Q = −422 mb (arXiv:2503.19488). A site's number counts its element's sites in the structure's order. None is given as a value, since a gradient at Bi didn't settle.", "The gradient at Bi didn't settle, since its Vzz of about −2.57 changes by 1.99 on a coarser mesh of k-points.", "Vzz at other sites: In1 −1.90, In2 −3.94, In3 −2.70 (with η = 0.88, so of unsure sign), Sn −3.33.", "At another element's site that isn't called unsure, a coarser mesh of k-points may change the gradient by up to a quarter, or by 0.04 × 10²¹ V/m² where it is small."]}, "run_times": {"this_property": ["r²SCAN single point with electric field gradients (8 atoms, 1,960 k-points, 800 eV cutoff): 37 s on 16 vCPUs (AMD EPYC).", "r²SCAN single point with electric field gradients (8 atoms, 810 k-points, 800 eV cutoff): 53 s on 4 vCPUs (AMD EPYC).", "Together these used 13 vCPU-minutes."]}}